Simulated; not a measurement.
{"what": "the N 1s, Hf 4f, Ga 2p and O 1s XPS lines at a defect", "defect": "a vacancy of O", "passivant": "N", "place": "0.6 Å into the amorphous InGaZn₄O₇ from interface 1, amorphous InGaZn₄O₇ under amorphous HfO₂", "stack": "amorphous HfO₂ on amorphous InGaZn₄O₇", "series": ["XPS lines: N at the O vacancy of amorphous InGaZn₄O₇ in a stack of amorphous HfO₂ on amorphous InGaZn₄O₇, by its depth at interface 1, amorphous InGaZn₄O₇ under amorphous HfO₂"], "model": "The clean cell has 263 atoms and is 11.0 × 11.0 Å in the plane. It repeats 14 Å of amorphous InGaZn₄O₇ and 12 Å of amorphous HfO₂, with no vacuum. The periodic stack has 14 Å of amorphous InGaZn₄O₇ and 12 Å of amorphous HfO₂, with two abrupt interfaces and no hydrogen. Both glasses were melted and quenched together, with walls to keep their cations from mixing, on the learned potential NEP89, and then annealed on the learned potential PET-MAD, while a restraint kept the layers from polarising along the normal. This one was chosen from 10 that r²SCAN relaxed, by their energies, gaps, built-in fields and odd coordinations. r²SCAN aged it by keeping whichever of 560 local disturbances lowered it, and relaxed its atoms and its period at a fixed area. It is one model of many possible local structures.", "method": "XPS binding energies by ΔSCF in VASP 6.6.1, with plane waves to 420 eV and PAW potentials, in the screened hybrid HSE06, the meta-GGA r²SCAN and the GGA PBEsol, each self-consistent. A binding energy is the total energy with one core electron taken from one atom, less the ground state's, with the atoms held. The valence electrons relax about the hole. The hole is spherical and has no spin, and the other core electrons are frozen, so there are no multiplets, spin–orbit splittings, satellites or widths. The structures were relaxed beforehand in our DFT code's HSE06. The runs have the one k-point (¼, ¼, ¼). The electron leaves the cell, and the hole's periodic images are removed by this study's own solution of Komsa and Pasquarello's model, with the layers' calculated optical permittivities. That leaves a lone hole at its nearest interface, with the thick layer on each side going on for ever, and with any layer of under 8.5 Å between them as it is. No layer has free carriers. The defect has the lowest form that a search found near its site, from starts that were built by rule or proposed by learned potentials. It's named as it was built, and its bonds show what it became. Only a few of the added and near atoms have a hole. Most near ones were picked for a bond to an added atom or for the largest change of their potential in our DFT code, so they aren't typical. Each charge has the spin that a search for lower electronic states found in our DFT code, and keeps it with the hole. Of the charges that stayed at the defect, those given are up to three that HSE06 has lowest as the Fermi level crosses the upper half of the gap of amorphous InGaZn₄O₇, with the one at its top, and the neutral one of a bare O vacancy. None under −4 was tried, and those over +4 only for some impurities and added protons. The defect's own images are removed by that model too, with static permittivities, and its cell is lined up with the clean stack at the far atoms. The PAW files are Ga_d, Hf_sv_GW, In_d, N, O and Zn. VASP's warning from BRMIX comes once, as a charged cell's run starts from neutral atoms' densities, and is harmless there. Where mixing didn't settle, a run went on by direct minimisation, and any error from FEXCP is that first try's.", "known_errors": "Against measurements, this study's HSE06 values (r²SCAN's at metals) were off on average by 0.32 eV (28.4%) in 55 shifts of atoms at interfaces or defects (with the right sign in 50 of the 51 of 0.3 eV or more), 0.33 eV (12.1%) in 16 shifts between layers (with the right sign in 16 of the 16 of 0.3 eV or more) and 0.42 eV (42% of a typical shift of 1 eV) in 38 lines counted from another element's or from a metal's Fermi level. Our marks are 25% with nine right signs in ten for each of the first two groups, and 0.5 eV for the third. By those, the first misses. Without GeO₂'s values, whose miss led us to change Ge's PAW file, the first group was 0.29 eV (26.6%) off, and the first misses. 49 more measured values have no calculated one. A measured peak's assignment to a bonding is itself often inferred, and some were measured on another shell, as Ga's and Ge's 3d. Of the shifts in the first two groups, Ga's 6 were 0.39 eV (55%) off, too small; O's 12 were 0.50 eV (32.1%) off. As a test of the frozen core, HSE06's shifts between gas molecules were set against all-electron ΔSCF in PySCF: N 1s was, on average over 5 shifts, 0.07 eV (2%) off; Hf 4f was, on average over 3 shifts, 0.29 eV (21%) too large; Ga 2p was, on average over 2 shifts, 0.08 eV (5%) too large; O 1s was, on average over 15 shifts, 0.02 eV (1%) off. In r²SCAN, a cell of twice the area moved six shifts in three clean stacks by up to 0.04 eV (4% of a shift of 1 eV), and a 4 × 4 mesh of k-points by up to 0.01. A shift between two layers includes this model's interface dipole. Its error can only be judged from the band offsets, which have the functional's own error too. Over this study's defects the size checks average 0.02, 0.03 and 0.07 eV at charges 0, ±1 and ±2 (about 9, 3 and 6% of the initial-state changes), though far-reaching forms have none. At ±3 and ±4, where few have one, the correction for the defect's images averages 0.4 eV (25%). No higher charge has one, so those are the least sure. ", "notes": ["With the defect in charge +5, O254 lies 2.6 Å from its own site in the clean stack; O254 has moved onto the site of O142; 35 bonds beyond the defect's own atoms have formed or broken, so the changes include a rearrangement of the stack. ", "No value is given where it wasn't run, as r²SCAN's hole had drawn electrons into an empty level. That is so in HSE06 for N264 in charge +5.", "No value is given where the hole pulls an empty level under the filled ones, and draws electrons into it, which sudden photoemission need not do. That is so in r²SCAN and PBEsol for N264 in charge +5 and O254 in charge +5.", "No value is given where a run didn't converge or gave no result. That is so in HSE06 for O254 in charge +5."], "conventions": "A shift is positive where the binding energy is higher, and counts from a layer's mean line in the clean stack: Hf 4f and O 1s from that of the amorphous HfO₂ and Ga 2p and O 1s from that of the amorphous InGaZn₄O₇. A mean line is that of the layer's regular inner atoms, with their mean initial state and the mean screening of up to three of them. A shift's initial-state part is that of the core's Kohn–Sham level in the ground state, and its final-state part is the rest, which comes from how the hole is screened. Where both layers have an element, each atom's shift counts from the layer in which it lies. No shift between the two layers is given, since this model's interface dipole is probably far from a real stack's. Each binding energy is calculated as a difference from the same line in a gas, and put on an absolute scale by the measured N 1s at 405.56 eV in NH₃ (as given in Huang, J. Chem. Theory Comput., 20, 7990, 2024) and O 1s at 539.9 eV in H₂O (as given in Huang, J. Chem. Theory Comput., 20, 7990, 2024). A shift uses no measured value. The valence edge of amorphous InGaZn₄O₇ is its bulk's, at the layer's middle in the clean stack, in each functional's own bands, and a crystal's includes spin–orbit coupling. Its distance from this cell's last filled level is our DFT code's, with r²SCAN's for PBEsol. A measurement from the Fermi level is higher by that level's height over the edge. An IAO charge is an atom's charge in our DFT code's intrinsic atomic orbitals, in HSE06, without the hole. Atoms keep their numbers in the clean stack. A depth counts from the plane that divides two layers, which an interface's own atoms can lie on either side of. Interface 1 is amorphous InGaZn₄O₇ under amorphous HfO₂. Interface 2 is amorphous InGaZn₄O₇ over amorphous HfO₂. Added atoms follow the last. A change is an atom's binding energy with the defect, less its own in the clean stack. Places in Å count from the defect's centre, with z across the layers. In the model of the images the defect is three Gaussian charges of either sign, at that centre and 4 Å above and below it, which add up to its own and are fitted to the far atoms' levels.", "mean_lines_of_the_clean_stack": [{"line": "Ga 2p", "layer": "amorphous InGaZn₄O₇", "inner_atoms": 8, "of_which_a_hole_counts_in_the_mean": 3, "shift_eV": "the zero", "Ga 2p binding energy from the valence edge of amorphous InGaZn₄O₇, less that of gaseous GaCl₃ from the vacuum, eV": {"HSE06": -11.08, "r²SCAN": -10.32, "PBEsol": -10.09}, "standard_deviation_of_their_initial_state_shifts_in_PBEsol_eV": 0.18, "slope_of_the_layer's_initial_state_shifts_along_z_in_PBEsol_eV_per_nm": -0.12, "part of the line that is screening by the other layers, in the continuum model, eV": -0.01}, {"line": "O 1s", "layer": "amorphous InGaZn₄O₇", "inner_atoms": 44, "of_which_a_hole_counts_in_the_mean": 3, "shift_eV": "the zero", "O 1s binding energy from the valence edge of amorphous InGaZn₄O₇, eV": {"HSE06": 527.89, "r²SCAN": 528.72, "PBEsol": 529.04}, "standard_deviation_of_their_initial_state_shifts_in_PBEsol_eV": 0.29, "slope_of_the_layer's_initial_state_shifts_along_z_in_PBEsol_eV_per_nm": -0.12, "part of the line that is screening by the other layers, in the continuum model, eV": -0.01}, {"line": "Hf 4f", "layer": "amorphous HfO₂", "inner_atoms": 21, "of_which_a_hole_counts_in_the_mean": 3, "shift_eV": "the zero", "Hf 4f binding energy on a scale that puts the mean O 1s line of the amorphous HfO₂ at 531 eV, less that of gaseous HfF₄ from the vacuum, eV": {"HSE06": -7.97, "r²SCAN": -7.9, "PBEsol": -8.04}, "standard_deviation_of_their_initial_state_shifts_in_PBEsol_eV": 0.26, "slope_of_the_layer's_initial_state_shifts_along_z_in_PBEsol_eV_per_nm": 0.15, "part of the line that is screening by the other layers, in the continuum model, eV": 0.01}, {"line": "O 1s", "layer": "amorphous HfO₂", "inner_atoms": 39, "of_which_a_hole_counts_in_the_mean": 3, "shift_eV": "the zero", "standard_deviation_of_their_initial_state_shifts_in_PBEsol_eV": 0.27, "slope_of_the_layer's_initial_state_shifts_along_z_in_PBEsol_eV_per_nm": 0.15, "part of the line that is screening by the other layers, in the continuum model, eV": 0.01}], "the_same_atoms_in_the_clean_stack": [{"atom": "Hf174", "place": "0.3 Å into the amorphous HfO₂ from interface 1", "bonds_angstrom": {"O81": 2.044, "O142": 2.048, "O245": 2.07, "O190": 2.085, "O243": 2.106, "O116": 2.355}, "iao_charge": 1.5, "Hf 4f shift, eV": {"HSE06": 0.05, "r²SCAN": 0.02, "PBEsol": 0.01}, "parts_of_PBEsol's_shift_eV": {"initial_state": 0.02, "final_state": -0.01}}, {"atom": "Ga6", "place": "0.5 Å into the amorphous InGaZn₄O₇ from interface 1", "bonds_angstrom": {"O131": 1.835, "O142": 1.849, "O201": 1.855, "O104": 1.891}, "iao_charge": 0.95, "Ga 2p shift, eV": {"HSE06": -0.24, "r²SCAN": -0.2, "PBEsol": -0.18}, "parts_of_PBEsol's_shift_eV": {"initial_state": -0.17, "final_state": -0.01}}, {"atom": "O254", "place": "2.2 Å into the amorphous HfO₂ from interface 1", "bonds_angstrom": {"Hf162": 2.029, "Hf154": 2.062, "Hf168": 2.112}, "bond_angles_degrees": [106, 116, 134], "iao_charge": -0.76, "O 1s shift, eV": {"HSE06": -0.01, "r²SCAN": -0.01, "PBEsol": -0.03}, "parts_of_PBEsol's_shift_eV": {"initial_state": -0.1, "final_state": 0.07}}], "with_the_defect": [{"charge": "+5", "net_spin_moment_mu_B": 0, "Fermi levels at which our DFT code's HSE06 has it lowest of the charges that stayed at the defect, in eV over the valence edge of amorphous InGaZn₄O₇ where that layer comes nearest, in a gap of 2.47 eV": [0.0], "place": "1.0 Å into the amorphous InGaZn₄O₇ from interface 1", "new_bonds_angstrom": {"Ga6–O236": 2.05, "Ga6–O254": 2.11, "Zn24–O230": 2.17, "Zn28–O117": 2.2, "Zn29–O122": 2.08, "Zn53–O240": 2.06, "Zn53–N264": 2.33, "O77–Hf182": 2.28, "O94–Hf153": 2.3, "O133–Hf144": 2.3, "O136–Hf164": 2.39, "Hf162–O218": 2.15, "Hf168–O184": 2.14, "Hf174–O254": 2.33, "Hf179–O198": 2.24, "Hf181–O237": 2.24, "O190–N264": 1.23, "O254–N264": 1.26}, "broken_bonds_angstrom": {"In14–O190": 3.05, "In15–O83": 2.89, "In21–O240": 3.21, "Zn24–O236": 2.83, "Zn28–O230": 2.44, "Zn29–O243": 2.55, "Zn32–O190": 2.91, "Zn36–O190": 3.37, "O70–Hf153": 3.14, "O117–Hf182": 3.3, "O135–Hf149": 2.95, "Hf144–O200": 3.21, "Hf153–O184": 3.86, "Hf154–O254": 3.77, "Hf157–O218": 4.07, "Hf157–O228": 2.85, "Hf162–O254": 3.36, "Hf164–O218": 3.54, "Hf168–O254": 3.75, "Hf181–O251": 3.21}, "atoms_with_a_hole": [{"atom": "N264", "which": "added", "place": "1.0 Å into the amorphous InGaZn₄O₇ from interface 1", "bonds_angstrom": {"O190": 1.229, "O254": 1.257, "Zn53": 2.334}, "bond_angles_degrees": [94, 112, 144], "iao_charge": 0.28}, {"atom": "Hf174", "which": "2.7 Å from the defect's centre", "place": "0.4 Å into the amorphous HfO₂ from interface 1", "bonds_angstrom": {"O245": 1.924, "O243": 1.931, "O81": 2.068, "O116": 2.13, "O190": 2.244, "O254": 2.329}, "iao_charge": 1.47, "Hf 4f shift, eV": {"HSE06": 1.15, "r²SCAN": 1.03, "PBEsol": 0.93}, "parts_of_PBEsol's_shift_eV": {"initial_state": 0.92, "final_state": 0.01}, "change_eV": {"HSE06": 1.09, "r²SCAN": 1.01, "PBEsol": 0.93}, "parts_of_PBEsol's_change_eV": {"initial_state": 0.9, "final_state": 0.03}}, {"atom": "Ga6", "which": "2.8 Å from the defect's centre", "place": "0.2 Å into the amorphous InGaZn₄O₇ from interface 1", "bonds_angstrom": {"O131": 1.852, "O201": 1.891, "O104": 1.909, "O236": 2.054, "O254": 2.107}, "iao_charge": 0.97, "Ga 2p shift, eV": {"HSE06": 0.83, "r²SCAN": 0.79, "PBEsol": 0.74}, "parts_of_PBEsol's_shift_eV": {"initial_state": 0.77, "final_state": -0.03}, "change_eV": {"HSE06": 1.06, "r²SCAN": 1.0, "PBEsol": 0.91}, "parts_of_PBEsol's_change_eV": {"initial_state": 0.93, "final_state": -0.02}}, {"atom": "O254", "which": "bonded to the added N", "place": "at interface 1", "bonds_angstrom": {"N264": 1.257, "Ga6": 2.107, "Hf174": 2.329}, "bond_angles_degrees": [95, 110, 145], "iao_charge": -0.35}], "near_atoms_angstrom": {"N264": [0.0, 0.0, 0.0], "O190": [-1.18, 0.13, -0.3], "O254": [0.32, 0.73, 0.97], "Zn53": [0.14, -2.17, -0.84], "O111": [0.25, -1.14, -2.47], "Hf174": [-1.85, 1.45, 1.39], "O217": [0.5, -2.46, 1.09], "O104": [2.55, 0.47], "Ga6": [2.33, 1.35, 0.78], "O81": [-1.94, -0.41, 2.28], "O92": [-1.93, -2.36, -0.76], "Zn33": [-1.16, 2.2, -2.05], "O116": [-1.5, 2.89, -0.14], "Zn62": [1.6, 0.27, -2.85], "O201": [1.54, 2.97, 0.19], "Zn32": [-2.33, -2.07, 1.22], "Zn50": [2.9, -1.52, -1.03]}, "PBEsol's initial-state changes of the near atoms' lines, with no hole, eV": {"O190 1s": 3.89, "O254 1s": 3.98, "Zn53 2p": 0.68, "O111 1s": 0.4, "Hf174 4f": 0.9, "O217 1s": 0.58, "O104 1s": 0.63, "Ga6 2p": 0.93, "O81 1s": 1.34, "O92 1s": 1.04, "Zn33 2p": 0.77, "O116 1s": 0.97, "Zn62 2p": 0.75, "O201 1s": 0.37, "Zn32 2p": 0.91, "Zn50 2p": 0.64}}, {"charge": "−1", "net_spin_moment_mu_B": 0, "Fermi levels at which our DFT code's HSE06 has it lowest of the charges that stayed at the defect, in eV over the valence edge of amorphous InGaZn₄O₇ where that layer comes nearest, in a gap of 2.47 eV": [1.8, 2.47], "place": "0.9 Å into the amorphous InGaZn₄O₇ from interface 1", "new_bonds_angstrom": {"Ga3–O67": 2.18, "Ga6–N264": 1.87, "Zn33–N264": 2.04, "Zn53–N264": 1.97, "Hf174–N264": 2.08}, "broken_bonds_angstrom": {"In16–O216": 2.81, "Zn33–O261": 3.05}, "atoms_with_a_hole": [{"atom": "N264", "which": "added", "place": "0.9 Å into the amorphous InGaZn₄O₇ from interface 1", "bonds_angstrom": {"Ga6": 1.87, "Zn53": 1.968, "Zn33": 2.042, "Hf174": 2.085}, "iao_charge": -1.27, "N 1s binding energy from the valence edge of amorphous InGaZn₄O₇, eV": {"HSE06": 393.48, "r²SCAN": 394.26, "PBEsol": 394.77}}, {"atom": "Hf174", "which": "bonded to the added N", "place": "0.3 Å into the amorphous HfO₂ from interface 1", "bonds_angstrom": {"O81": 2.033, "N264": 2.085, "O245": 2.087, "O190": 2.104, "O243": 2.118, "O116": 2.455}, "iao_charge": 1.41, "Hf 4f shift, eV": {"HSE06": -0.5, "r²SCAN": -0.5, "PBEsol": -0.46}, "parts_of_PBEsol's_shift_eV": {"initial_state": -0.35, "final_state": -0.11}, "change_eV": {"HSE06": -0.55, "r²SCAN": -0.52, "PBEsol": -0.46}, "parts_of_PBEsol's_change_eV": {"initial_state": -0.37, "final_state": -0.09}}, {"atom": "Ga6", "which": "bonded to the added N", "place": "0.6 Å into the amorphous InGaZn₄O₇ from interface 1", "bonds_angstrom": {"O131": 1.858, "N264": 1.87, "O201": 1.89, "O104": 1.915}, "iao_charge": 0.83, "Ga 2p shift, eV": {"HSE06": -0.8, "r²SCAN": -0.74, "PBEsol": -0.65}, "parts_of_PBEsol's_shift_eV": {"initial_state": -0.45, "final_state": -0.2}, "change_eV": {"HSE06": -0.56, "r²SCAN": -0.53, "PBEsol": -0.48}, "parts_of_PBEsol's_change_eV": {"initial_state": -0.29, "final_state": -0.19}}, {"atom": "O254", "which": "3.5 Å from the defect's centre", "place": "2.2 Å into the amorphous HfO₂ from interface 1", "bonds_angstrom": {"Hf162": 2.03, "Hf154": 2.065, "Hf168": 2.114}, "bond_angles_degrees": [105, 117, 134], "iao_charge": -0.77, "O 1s shift, eV": {"HSE06": -0.13, "r²SCAN": -0.12, "PBEsol": -0.13}, "parts_of_PBEsol's_shift_eV": {"initial_state": -0.2, "final_state": 0.07}, "change_eV": {"HSE06": -0.12, "r²SCAN": -0.11, "PBEsol": -0.1}, "parts_of_PBEsol's_change_eV": {"initial_state": -0.1, "final_state": 0.0}}], "near_atoms_angstrom": {"N264": [0.0, 0.0, 0.0], "Ga6": [1.77, 0.53, 0.26], "Zn53": [-0.01, -1.88, -0.59], "Zn33": [-0.62, 1.0, -1.67], "Hf174": [-1.66, 0.46, 1.17], "O116": [2.38, -0.33], "O190": [-2.85, -0.81, -0.01], "O104": [2.7, -0.12, -1.28], "O201": [1.81, 2.41, 0.01], "O111": [0.52, -1.76, -2.49], "O81": [-1.63, -1.09, 2.48], "O131": [2.84, -0.19, 1.6], "O217": [0.76, -3.17, 0.73], "Zn46": [0.09, 3.36, 0.38], "O97": [-2.35, 0.32, -2.42], "O254": [1.12, -1.3, 3.0], "O95": [0.91, 1.35, -3.06]}, "PBEsol's initial-state changes of the near atoms' lines, with no hole, eV": {"Ga6 2p": -0.29, "Zn53 2p": -0.21, "Zn33 2p": -0.24, "Hf174 4f": -0.37, "O116 1s": -0.49, "O190 1s": -0.3, "O104 1s": -0.3, "O201 1s": -0.23, "O111 1s": -0.3, "O81 1s": -0.1, "O131 1s": -0.15, "O217 1s": -0.14, "Zn46 2p": -0.24, "O97 1s": -0.08, "O254 1s": -0.1, "O95 1s": -0.18}}], "agreement_of_the_functionals_on_the_changes": {"margin": 0.1, "all methods": {"on_each_atom's_sign": {"agree": 4, "disagree": 0, "too_close_to_tell": 1}, "on_each_pair's_order": {"agree": 8, "disagree": 0, "too_close_to_tell": 2}}, "r²SCAN against HSE06": {"on_each_atom's_sign": {"agree": 5, "disagree": 0}, "on_each_pair's_order": {"agree": 8, "disagree": 0, "too_close_to_tell": 2}, "mean_difference": -0.014, "mean_absolute_difference_as_percent_of_the_mean_size": 6.2, "mean_absolute_difference_in_changes_between_atoms_as_percent_of_their_mean_size": 6.3}, "PBEsol against HSE06": {"on_each_atom's_sign": {"agree": 4, "disagree": 0, "too_close_to_tell": 1}, "on_each_pair's_order": {"agree": 8, "disagree": 0, "too_close_to_tell": 2}, "mean_difference": -0.024, "mean_absolute_difference_as_percent_of_the_mean_size": 14.8, "mean_absolute_difference_in_changes_between_atoms_as_percent_of_their_mean_size": 14.9}}, "median minutes for one hole on 32 CPUs, with each functional starting from the last one's orbitals": {"PBEsol": 7.7, "r²SCAN": 6.8, "HSE06": 69.5}, "run_times": ["single points of the ground state in VASP, in PBEsol, then r²SCAN, then HSE06, 3 runs (263 atoms): 4,077 to 10,027 s each on 32 vCPUs (AMD EPYC).", "single points with a core hole in VASP, in PBEsol, then r²SCAN, then HSE06, 22 runs (263 atoms): 2,926 to 8,040 s each on 32 vCPUs (AMD EPYC, Intel Xeon).", "single points with a core hole in VASP, in PBEsol, then r²SCAN (263 atoms): 8,104 s on 32 vCPUs (Intel Xeon)."]}